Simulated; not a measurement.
{"formula": "Nd3Sb5O12", "space_group": "I-43m", "property": "lattice thermal conductivity", "of": {"temperature_K": 600}, "method": {"name": "the phonons' Boltzmann equation with three-phonon, four-phonon and isotope scattering, and wave-like tunnelling between branches, on forces from r²SCAN", "program": "Our DFT code, phono3py 4.13 and FourPhonon 1.3, with our own scripts for the force constants", "known_error": "In our tests near 300 K, some in PBEsol, crystals that were too anharmonic for this method or had imaginary modes came out at 0.3 to 4 times the measured value."}, "notes": ["The crystal is taken as perfectly ordered, and any mixing of its elements on one kind of site, as in a solid solution, would usually lower the conductivity, and greatly if their masses differ widely.", "An element's sites are numbered in the order in which the structure lists them.", "Wavevectors q are in the reciprocal axes of the conventional cell.", "Our tests of these vibrations against measurement had no crystal with a partly filled 4f shell in the core.", "The values leave out spin–orbit coupling.", "The remaining notes are on the crystal's structure and ground state.", "Nd is calculated as trivalent, with its 4f electrons held in the core, so their moment and levels are left out. Its PAW file is pslibrary's, regenerated with an added f projector that was set by agreement with VASP.", "The gap in r²SCAN is usually too narrow, but the 4f levels that are left out, above all Pr's and Tb's, can really lie inside a wide gap, and make the real one narrower still.", "The ground state's values with spin–orbit coupling are our DFT code's without it, plus the changes that VASP finds in r²SCAN, since our DFT code can't add it with our PAW files that hold 4f electrons in the core."], "caution": "Some of these results are doubtful; see the notes after them.", "values": {"conductivity_W_per_m_K": null}, "structure": {"cell": {"a": 11.048}, "sites": [["Nd", "12d", 0.25, 0.5, 0], ["Sb", "8c", 0.2465, 0.2465, 0.2465], ["Sb", "12e", 0.2803, 0, 0], ["O", "24g", 0.0977, 0.0977, 0.391], ["O", "24g", 0.1383, 0.1383, 0.6658]], "relaxed_in": "r²SCAN", "starting_structure": "a calculated one from the Materials Project"}, "ground_state": {"method": "r²SCAN", "program": "our DFT code", "energy_above_hull_meV_per_atom": 0, "magnetic_order_without_4f_moments": "none"}, "notes_on_the_results": {"notes": ["The conductivity isn't settled, since at 600 K the calculated widths of its phonons are on average 10.4% of their frequencies, and we trust this perturbation theory only up to 8%. The fitted force constants give no imaginary phonon.", "The solution itself came to 1.20 W/(m K), as a mean over directions. That and the figures below may be far off, and count as no values. In our tests, crystals that were too anharmonic mostly came out at 0.4 to 0.9 times their measured conductivities, but CuI at 4 times. The force constants were fitted to the forces in 36 randomly displaced supercells, with Born charges found by perturbation theory in our DFT code with r²SCAN.", "The heat capacity is 2.32 MJ/(m³ K). In displacements as large as classical thermal motion's, the cubic forces are 22% of the harmonic ones. The strongest bonds set that figure, which says little of a loosely held atom. Over all the modes, most of which carry little heat, the phonons' widths are on average 10.4% of their frequencies. Four-phonon collisions make 19% of the scattering of those that carry the heat.", "Half of the heat is carried by phonons below 29 cm⁻¹, and nine tenths below 132, in a spectrum that reaches 704. Half is carried by free paths of over 20 nm, in modes that hold 0.25% of the heat capacity. Half is carried by phonons that are faster than 2.4 km/s, and half by those that live longer than 5.6 ps. These medians follow whichever modes still carry the heat, so more scattering can raise them.", "By frequency, in steps of 50 cm⁻¹ from zero, the shares of the heat are 81, 7, 3, 2, 1 and 1%, with 5% above 300. By branch, counted from the lowest at each wavevector, the first 6 carry 21, 45, 19, 0, 0 and 0%, and the other 114 together 15%.", "These are the 8 modes with the largest shares of the heat on this mesh of 125 wavevectors, each with its number of equivalent wavevectors, its frequency, speed and lifetime, and their joint share: branch 2 at q = (1/5, 1/5, 0), ×12, 23 cm⁻¹, 2.6 km/s, 28 ps, 33.7%; branch 3 at q = (1/5, 1/5, 0), ×12, 36 cm⁻¹, 4.0 km/s, 5.5 ps, 15.6%; branch 1 at q = (1/5, 1/5, 0), ×12, 21 cm⁻¹, 2.4 km/s, 13 ps, 13.2%; branch 2 at q = (2/5, 1/5, 1/5), ×24, 37 cm⁻¹, 2.0 km/s, 5.7 ps, 6.5%; branch 1 at q = (2/5, 1/5, 1/5), ×24, 36 cm⁻¹, 2.0 km/s, 3.4 ps, 3.8%; branch 3 at q = (2/5, 0, 0), ×6, 51 cm⁻¹, 3.5 km/s, 3.4 ps, 3.1%; branch 1 at q = (2/5, 0, 0), ×6, 29 cm⁻¹, 2.2 km/s, 5.5 ps, 2.0%; branch 2 at q = (2/5, 0, 0), ×6, 29 cm⁻¹, 2.2 km/s, 5.5 ps, 2.0%. The modes nearest Γ also stand for the longer waves that the mesh misses, so their shares, and those of the lowest frequencies, depend on the mesh. The four-phonon rates are sampled at random, so the lifetime and share of a mode that is scattered mostly that way can be far off.", "It would be 13% higher without four-phonon scattering, the same with one isotope of each element, and the same by relaxation times. Tunnelling between modes gives 51% of it, or 0.62 W/(m K), which is left out of the shares of the heat above. Our own correction for the longest sound waves, which phono3py's mesh samples poorly, gives 14% of the conductivity. In grains of 100 nm, whose walls scatter every phonon, it is 1.04 W/(m K), or 87% as much. That includes 0.62 W/(m K) of tunnelling, which was calculated again with the walls' scattering added to the modes' widths. Of the heat in those grains, tunnelling aside, half is carried below 36 cm⁻¹ and nine tenths below 196, and the lowest three branches carry 79%. Tunnelling isn't calculated again for the mean values without four-phonon scattering and with one isotope of each element, but is held at 0.62 W/(m K).", "By the fitted force constants, the lowest optical mode at Γ is 56 cm⁻¹, with 61% of its kinetic energy on Sb (53% on Sb2) and 36% on Nd; and the lowest mode of the waves that double the cell, at N, is 42 cm⁻¹, moving the atoms mostly across the wavevector, with 53% of its kinetic energy on Sb (38% on Sb2 and 15% on Sb1), 35% on Nd and 12% on O. A mode can be low because its atoms are heavy, so these shares needn't show which atom is held most loosely.", "At 600 K its phonons are strongly damped. Heat then also shifts their frequencies, which is left out, and can change the value by a third or more. The 4f levels of Nd, which scatter phonons and hold heat in a real crystal, are left out.", "A separate calculation of its harmonic spectrum, by frozen waves, found no imaginary mode at its own wavevectors."]}, "run_times": {"this_property": ["Drawing of randomly displaced supercells: 3 s on 4 vCPUs (AMD EPYC).", "Our DFT code, r²SCAN single point, 40 runs: from 17 s (120 atoms, 2 k-points) to 85 s (200 atoms, 4 k-points) on 16 vCPUs, summing to 27 min.", "Our DFT code, r²SCAN DFPT permittivity and Born charges with their ground state (40 atoms, 3×3×3 k-mesh, 4×4×4 k-mesh for the field's response in a reduced basis): 5.9 min on 16 vCPUs (AMD EPYC).", "phono3py and FourPhonon, phonon Boltzmann transport with three-phonon scattering and randomly sampled four-phonon processes, after a fit of force constants to given forces (40 atoms, 125 three-phonon q-points): 2.2 min on 16 vCPUs (AMD EPYC).", "Together these used 9.5 vCPU-hours."]}}